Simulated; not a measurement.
{"formula": "HfZrTiNi2Pd2As4", "space_group": "Pm", "property": "orbital make-up of the electronic states", "method": {"name": "r²SCAN, with Löwdin's projections of the states", "program": "our DFT code", "known_error": "In our tests on 61 crystals, our DFT code and VASP agreed within 0.05 eV on a centre and 1 point on a share nine times in ten, but another choice of orbitals often changes a share by 10 to 60% of itself, and typically moves a centre by 0.1 eV, or by 0.3 for an early metal's d and 0.7 for a metal's p."}, "notes": ["Our DFT code projects the states on free atoms' orbitals, made orthogonal by Löwdin's method, and our own script averages over energy, so counts and shares are approximate.", "A shell's centre is the mean energy of the middle 80% of its filled states, over all its element's atoms, and its marks are the means around their 10% and 90% points. Its count includes its share of the bonds, so a formally empty shell has one too.", "Energies are from the Fermi level, and states are counted down to −12 eV, or −17 for Hf 5d, Zr 4d, Ti 3d, As 4s and As 4p. A shell may have gaps between its marks, so its centre is a mean and needn't be a level. Weight in a distant band can pull a mark far out, and the centre too.", "Densities of states are of both spins, and are converged to about 5%, except beside narrow peaks and in dips. Those at the Fermi level are averaged over about 0.1 eV, so beside a steep edge they take in its tail.", "The rest of the states lies in shells that aren't named, such as most elements' outer s, or in no orbital, as between the atoms. Most metals' empty p shells aren't projected on, so their neighbours' counts and shares take in part of that weight.", "These states are calculated without spin–orbit coupling, which would split Hf 5d."], "structure": {"cell": {"a": 6.522, "b": 3.825, "c": 7.334, "beta": 91.05}, "sites": [["Hf", "1a", 0, 0, 0], ["Zr", "1b", 0.445, 0.5, 0.5144], ["Ti", "1b", 0.9316, 0.5, 0.3833], ["Ni", "1a", 0.0906, 0, 0.6354], ["Ni", "1b", 0.8506, 0.5, 0.7449], ["Pd", "1a", 0.6276, 0, 0.2533], ["Pd", "1b", 0.3229, 0.5, 0.1283], ["As", "1a", 0.2045, 0, 0.3331], ["As", "1a", 0.7288, 0, 0.5928], ["As", "1b", 0.2201, 0.5, 0.8029], ["As", "1b", 0.7196, 0.5, 0.0515]], "relaxed_in": "r²SCAN", "starting_structure": "a calculated one from the Open Quantum Materials Database"}, "values": {"filled_shells": {"Hf 5d": {"electrons_per_atom": 3.1, "centre_eV": -3.4, "lower_mark_eV": null, "upper_mark_eV": -0.9}, "Zr 4d": {"electrons_per_atom": 3.1, "centre_eV": -3.03, "lower_mark_eV": -7.9, "upper_mark_eV": -0.7}, "Ti 3d": {"electrons_per_atom": 2.9, "centre_eV": -2.33, "lower_mark_eV": -6.0, "upper_mark_eV": -0.6}, "Ni 3d": {"electrons_per_atom": 8.9, "centre_eV": -2.42, "lower_mark_eV": -4.3, "upper_mark_eV": -1.1}, "Pd 4d": {"electrons_per_atom": 9.2, "centre_eV": -3.76, "lower_mark_eV": -5.6, "upper_mark_eV": -1.8}, "As 4s": {"electrons_per_atom": 1.5, "centre_eV": -12.26, "lower_mark_eV": -13.1, "upper_mark_eV": -8.1}, "As 4p": {"electrons_per_atom": 3.8, "centre_eV": -4.37, "lower_mark_eV": -6.5, "upper_mark_eV": -1.4}}, "states_at_the_fermi_level_per_eV_per_atom": 0.18, "mean_states_per_eV_per_atom_in_ranges_from_the_fermi_level": {"−1.5 to 0 eV": 0.54, "−0.3 to 0 eV": 0.16, "0 to 0.3 eV": 0.49, "0 to 1.5 eV": 0.62}, "shares_at_the_fermi_level_percent": {"Ti 3d": 27, "Ni 3d": 20, "As 4p": 15, "Zr 4d": 14, "Hf 5d": 10, "Pd 4d": 8, "As 4s": 1, "the rest": 4}, "states_at_the_fermi_level_per_eV_per_atom_of_its_element": {"Hf 5d": 0.19, "Zr 4d": 0.28, "Ti 3d": 0.53, "Ni 3d": 0.2, "Pd 4d": 0.08, "As 4s": 0.006, "As 4p": 0.076}}, "ground_state": {"method": "r²SCAN", "program": "our DFT code", "energy_above_hull_meV_per_atom": 16, "magnetic_order": "none"}, "notes_on_the_results": {"notes": ["Part of Hf 5d lies far down, among the s bands, which pull its lower mark down to −8.9 eV, so that isn't given as a value.", "Within 1.5 eV of the Fermi level the density of states, per eV and atom and averaged over about 0.1 eV, is highest (1.13) at −0.80 eV. It stays above half of that from −1.13 to −0.63 eV. Within 1.5 eV of the Fermi level it is lowest (0.15) at −0.05 eV."]}, "run_times": {"this_property": ["Our DFT code, r²SCAN single point with density of states (11 atoms, 270 k-points, 1,530-point k-mesh for the density of states): 70 s on 16 vCPUs (AMD EPYC)."]}}